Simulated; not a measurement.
{"formula": "RbAcSnSe3", "space_group": "P2_1/m", "property": "electric field gradients and quadrupole couplings", "method": {"name": "r²SCAN+rVV10", "program": "dft", "known_error": "In our tests on 74 crystals, 83 quadrupole couplings of various elements lay typically 10% from the measured ones, and within 25% four times in five, though small ones can be far off."}, "notes": ["The gradients are for atoms at rest. Vzz is the tensor's principal value of largest size. A coupling is the size of eQVzz/h, for the isotope's tabulated quadrupole moment Q (Stone, IAEA, INDC(NDS)-0833, 2021). A site's number counts its element's sites in the structure's order.", "Spin–orbit coupling is left out, which can move the gradients at and beside Sn. In our tests it moved some heavy elements' by next to nothing, and Bi's in Bi₂Se₃ by over half.", "We haven't compared a gradient at Ac with measurement, so the known error doesn't cover it.", "The remaining notes are on the crystal's structure and ground state.", "The gap in r²SCAN+rVV10 is typically 20 to 30% too narrow, by our tests."], "caution": "Some of these results are doubtful; see the notes after them.", "values": {"sites": {"Rb": {"Vzz_1e21_V_per_m2": -2.25, "asymmetry": 0.43, "Vzz_axis": "at 52° to its shortest bond (to Se)", "isotope": "87Rb", "quadrupole_coupling_size_MHz": 7.26, "highest_NQR_line_MHz": 3.74}, "Ac": {"Vzz_1e21_V_per_m2": 12.6, "asymmetry": 0.82}, "Sn": {"Vzz_1e21_V_per_m2": -11.8, "asymmetry": 0.09}, "Se1": {"Vzz_1e21_V_per_m2": 24.1, "asymmetry": 0.13}, "Se2": {"Vzz_1e21_V_per_m2": 2.22, "asymmetry": 0.08}, "Se3": {"Vzz_1e21_V_per_m2": 18.7, "asymmetry": 0.96}}}, "structure": {"cell": {"a": 8.855, "b": 4.37, "c": 11.714, "beta": 104.44}, "sites": [["Rb", "2e", 0.2536, 0.25, 0.2865], ["Ac", "2e", 0.6622, 0.25, 0.1503], ["Sn", "2e", 0.1328, 0.25, 0.5602], ["Se", "2e", 0.0781, 0.25, 0.7718], ["Se", "2e", 0.5888, 0.25, 0.8807], ["Se", "2e", 0.6642, 0.25, 0.419]], "relaxed_in": "r²SCAN+rVV10", "starting_structure": "a calculated one from the Alexandria database"}, "ground_state": {"method": "r²SCAN+rVV10", "program": "dft", "energy_above_hull_meV_per_atom": 61, "magnetic_order": "none"}, "notes_on_the_results": {"notes": ["Where the asymmetry is near 1, Vzz's sign and axis say little."]}, "run_times": {"this_property": ["r²SCAN+rVV10 single point with electric field gradients (12 atoms, 100 k-points): 32 s on 16 vCPUs (Intel Xeon)."]}}